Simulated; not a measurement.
{"formula": "Gd4Au2O9", "space_group": "Pbcn", "property": "Mössbauer parameters", "of": {"nucleus": "197Au"}, "method": {"name": "r²SCAN", "program": "dft", "known_error": "Those of linear gold(I) were 11 to 38% too small, and those of square-planar gold(III) up to 1.9 mm/s off, most of all where the measured one is near zero. These runs use the DFT code's usual PAW data, as the ground state did."}, "notes": ["The hyperfine field rests on the calculated magnetic order, leaves out its orbital and dipolar parts, which can be as large, and isn't given as a value. It has hardly been tested at this nucleus, and may be several times off.", "Spin–orbit coupling is left out, which can move the gradients at and beside Gd and Au. In our tests it moved some heavy elements' by next to nothing, and Bi's in Bi₂Se₃ by over half.", "The gradients are those of the magnetic state, whose order, uneven filling of the orbitals or slight distortion can give a site a gradient or an asymmetry that the structure's symmetry forbids.", "The remaining notes are on the crystal's structure and ground state.", "The measured crystal that matches it was made under high pressure, and may be only metastable at normal pressure.", "The gap in r²SCAN is typically 20 to 30% too narrow, by our tests.", "r²SCAN can choose the wrong magnetic order, or give one to a crystal that really has none."], "structure": {"cell": {"a": 11.771, "b": 5.966, "c": 11.775}, "sites": [["Gd", "8d", 0.011, 0.2411, 0.0904], ["Gd", "8d", 0.1589, 0.1974, 0.764], ["Au", "8d", 0.2283, 0.4192, 0.5107], ["O", "4c", 0, 0.0228, 0.25], ["O", "8d", 0.0758, 0.3873, 0.5886], ["O", "8d", 0.1143, 0.0631, 0.9458], ["O", "8d", 0.1629, 0.4385, 0.3507], ["O", "8d", 0.1972, 0.1268, 0.1594]], "relaxed_in": "r²SCAN", "starting_structure": "a measured one from the Crystallography Open Database"}, "values": {"sites": {"Au": {"isomer_shift_mm_per_s": null, "quadrupole_splitting_mm_per_s": 1.03, "Vzz_1e21_V_per_m2": 9.57, "asymmetry": 0.34, "Vzz_axis": "at 88° to its shortest bond (to O)", "contact_hyperfine_field_T": null}}}, "ground_state": {"method": "r²SCAN", "program": "dft", "energy_above_hull_meV_per_atom": 1, "magnetic_order": "antiferromagnetic"}, "notes_on_the_results": {"notes": ["The parameters are for atoms at rest. Velocities are for the γ ray of 77.3 keV. The splitting has the sign of eQVzz, for the ground level's tabulated quadrupole moment Q of +547 mb (Stone, IAEA, INDC(NDS)-0833, 2021).", "At Au the isomer shift comes out as +1.49 mm/s.", "At Au the calculation gives a contact hyperfine field of size 2.4 T.", "By Löwdin's projections in the DFT code, Au's d orbitals hold 9.04 electrons, and dxy + dx²−y² − (dxz + dyz)/2 − dz² is −0.65, with z along the axis of Vzz. These counts move charge from anions to cations, so they compare only between sites with like neighbours, and to about 0.03 electron. A positive imbalance makes Vzz more positive, but uneven p orbitals, which aren't counted, often outweigh it.", "The isomer shift is against a source in Pt, from the density at the nucleus by a straight line that is fitted to the measured shifts of 12 sites. It misses those by nearly a fifth of their range, so the shift isn't given as a value."]}, "run_times": {"this_property": ["r²SCAN single point with electric field gradients (60 atoms, 60 k-points, spin-polarised): 2.6 min on 16 vCPUs (AMD EPYC).", "r²SCAN single point (60 atoms, 60 k-points, spin-polarised): 15 min on 16 vCPUs (Intel Xeon).", "Together these used 4.6 vCPU-hours."]}}